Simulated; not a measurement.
{"formula": "C12H10N2PtS2", "space_group": "C2/c", "property": "refractive index and optical absorption", "method": {"name": "r²SCAN+rVV10 by independent particles, moved to HSE06's gap, without excitons, local fields, phonons or spin–orbit coupling", "program": "dft", "known_error": "In our tests on three crystals of molecules or rare-gas atoms the refractive index was 6 to 9% too high, partly because their relaxed cells are denser than the measured ones."}, "notes": ["If p, d or f levels of Pt form a band edge, spin–orbit coupling mixes them, which can brighten a weak or forbidden transition, though not one that parity forbids, and can shrink the spread between polarisations.", "The onsets rest on HSE06's gap, which is too narrow in such crystals, and leave out excitons, which lower a real edge and so take back much of that error, or reverse it. In our two tests, that gap lay 0.3 and 0.4 eV above the measured edge of absorption.", "Coordinates of k are in the reciprocal axes of the conventional cell."], "caution": "Some of these results are doubtful; see the notes after them.", "values": {"refractive_index_at_long_wavelengths": 2.23, "electronic_permittivity": 5.1, "refractive_index_at_589_nm": 1.45, "refractive_index_at_589_nm_by_polarisation": {"along b": 0.0, "nearly perpendicular to the ab plane": 1.74, "at 9° from a": 2.6}, "birefringence_at_long_wavelengths": 0.89, "birefringence_at_589_nm": 2.597, "abbe_number": null, "onset_of_direct_absorption_at_1_per_μm_eV": 1.58, "onset_above_band_gap_eV": 0.07, "onset_of_direct_absorption_at_10_per_μm_eV": 1.65, "direct_absorption_at_589_nm_per_μm": 0, "efficiency_of_an_ideal_solar_cell_0.5_μm_thick_by_direct_absorption_percent": 22.4}, "structure": {"cell": {"a": 16.264, "b": 11.469, "c": 6.887, "beta": 114.57}, "sites": [["N", "8f", 0.085, 0.0597, 0.2843], ["H", "8f", 0.066, 0.2334, 0.7681], ["H", "8f", 0.0808, 0.4531, 0.7743], ["H", "8f", 0.2002, 0.1549, 0.3377], ["H", "8f", 0.2048, 0.4822, 0.1376], ["H", "8f", 0.2262, 0.2165, 0.8198], ["Pt", "4e", 0, 0.1971, 0.25], ["C", "8f", 0.0434, 0.4671, 0.2645], ["C", "8f", 0.0472, 0.048, 0.7682], ["C", "8f", 0.0975, 0.1488, 0.7832], ["C", "8f", 0.1725, 0.0677, 0.3201], ["C", "8f", 0.1869, 0.1394, 0.8146], ["C", "8f", 0.2252, 0.0291, 0.8354], ["S", "8f", 0.1016, 0.3374, 0.2857]], "relaxed_in": "r²SCAN+rVV10", "starting_structure": "a measured one from the Crystallography Open Database"}, "ground_state": {"method": "r²SCAN+rVV10", "program": "dft", "energy_above_hull_meV_per_atom": 212, "magnetic_order": "none"}, "notes_on_the_results": {"notes": ["Every transition is moved up by 0.48 eV, which makes the least direct gap 1.51 eV, as in HSE06. That is also its band gap.", "The transition across r²SCAN+rVV10's least direct gap, at the zone-boundary point k = (1, 0, 0), is forbidden or nearly so: its Kane energy 2|p|²/m is under 0.01 eV. The first transition at that point whose mean Kane energy is 1 eV or more lies 2.30 eV higher.", "Some polarisation reaches 1 per μm at 1.57 eV, and at 1.82 eV all of them do, a spread of 0.25 eV. The first polarisation lies along b and the last perpendicular to the bc plane, 90° apart.", "Up to 9 eV, the mean ε₂, smoothed by 0.1 eV, has 7 peaks, of which the lowest in energy and the most prominent are 6.9 at 1.8 eV, 1.8 at 2.7 eV, 6.1 at 4.1 eV and 4.3 at 6.0 eV.", "Light of 589 nm lies above the direct gap, so the index there is the real part of a complex one, which we haven't tested and which can change fast with the wavelength. The mean index rises by 0.4471 from 656 to 486 nm, for an Abbe number of 1.0, which doesn't count, since the crystal absorbs at or near those wavelengths.", "The mean indices, the absorption, its onsets and the efficiency are from n and k averaged over the three principal polarisations, whose permittivities are the eigenvalues of the complex tensor. The electronic permittivity is the mean of those eigenvalues in the static limit, and so needn't be the mean index squared. At 589 nm the three polarisations have indices of 0.00, 1.74 and 2.60, and coefficients 4πk/λ of 28, under 0.01 and under 0.01 per μm. The onsets that are given for single polarisations are for linear ones, which needn't be these. Where the polarisations differ much, a real film or powder can be far from their mean, depending on its grains' size and orientation. For the first polarisation, ε₁ is negative, with next to no ε₂, so no transition absorbs that light and it is reflected. The index, which is the real part of a complex one, is then nearly zero. The coefficient only says how fast the light dies away inside the crystal, and counts as zero in the mean. Strong transitions at lower photon energies push at least one polarisation's ε₁ near or below zero there. Local fields and those transitions' lifetimes would move and weaken that resonance, so the values at this wavelength are only rough.", "Sunlight (AM1.5G) offers 28.5 mA/cm² above the band gap of 1.51 eV, of which a film 500 nm thick on a mirror, with no reflection at its front, absorbs 20.2. With only the radiative loss of a perfect absorber with that gap, a film's efficiency would be 22.4%.", "At photon energies where a polarisation has a negative ε₁ and an ε₂ under 0.05, it reflects light and hardly absorbs it, so its k counts as zero in the absorption, the onsets and the efficiency. That holds for a uniform film, and for these smeared lines, which have no far tails. Lines with tails could absorb much of that light, and so could a film of very fine grains, unless all three ε₁ are negative. Counting that k would raise the efficiency from 22.4 to 24.9%.", "The remaining notes are on the crystal's structure and ground state.", "Its volume ends 5% smaller than in the measured structure from which it began. The calculation leaves out thermal and zero-point expansion.", "In our tests on crystals of molecules, so narrow a gap in r²SCAN+rVV10 was typically 25 to 40% narrower than HSE06's."]}, "run_times": {"this_property": ["HSE06 single point with band energies (54 atoms, 36 k-points, bands at 5 k-points): 68 s on 32 vCPUs (Intel Xeon).", "r²SCAN+rVV10 single point with independent-particle optics (54 atoms, 32 k-points, 16-point k-mesh for the optics, 245 bands, k·p interpolation between the k-points): 62 s on 16 vCPUs (Intel Xeon).", "r²SCAN+rVV10 single point with independent-particle optics (54 atoms, 32 k-points, 1 k-point for the optics, 76 empty bands): 37 s on 16 vCPUs (Intel Xeon).", "Together these used 63 vCPU-minutes."]}}